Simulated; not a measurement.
{"formula": "Rb3OBr", "space_group": "Pm-3m", "property": "band gap under pressure", "method": {"name": "r²SCAN+rVV10, from cells of slightly less and more volume with the shape and atoms relaxed, at 0 K", "program": "dft", "known_error": "In our tests of r²SCAN on nine mostly stiff crystals without moments, the gap's dE/d ln V was on average 1.0 eV from the measured one and its dE/dP 7 meV per GPa, though a soft crystal's error per GPa can be many times that."}, "notes": ["The remaining notes are on the crystal's structure and ground state.", "A real form can lie above another if it is made at high pressure or temperature. DFT can also misrank two forms, as r²SCAN puts rutile above anatase, and hcp Co above bcc."], "caution": "Some of these results are doubtful; see the notes after them.", "values": {"gap_slope_with_pressure_meV_per_GPa": 38.7, "gap_slope_with_log_volume_eV": -0.81, "least_direct_gap_slope_with_log_volume_eV": -0.81, "hydrostatic_bulk_modulus_GPa": 21.1}, "structure": {"cell": {"a": 5.426}, "sites": [["Rb", "3c", 0, 0.5, 0.5], ["O", "1b", 0.5, 0.5, 0.5], ["Br", "1a", 0, 0, 0]], "relaxed_in": "r²SCAN+rVV10", "starting_structure": "a calculated one from the Materials Project"}, "ground_state": {"method": "r²SCAN+rVV10", "program": "dft", "energy_above_hull_meV_per_atom": 24, "band_gap_eV": 0.74, "magnetic_order": "none"}, "notes_on_the_results": {"notes": ["With 2% less and more volume (steps of 0.02 in ln V), and the shape and atoms relaxed, the pressure changes by +0.44 and −0.40 GPa, which is a bulk modulus of 21.1 GPa.", "The r²SCAN+rVV10 gap changes by +17 meV when squeezed and by −16 meV when stretched, so dE/d ln V is −0.81 eV and dE/dP is 38.7 meV per GPa.", "The gap stays direct, so the least direct gap has nearly the same slope.", "A slope of under 1 eV in the volume is within the method's error, so even its sign is unsure.", "The remaining notes are on the crystal's structure and ground state.", "The crystal lies 24 meV per atom above another structure of this formula, one built by analogy with a form of Rb₃OCl, in space group Pnma.", "At its size, the gap in r²SCAN+rVV10 is typically 20 to 40% too narrow, by our tests, and can be under half the real one."]}, "run_times": {"this_property": ["r²SCAN+rVV10 relaxation in a fixed cell, 3 runs (5 atoms, 256 k-points, 1 step): 9 s each on 4 vCPUs (AMD EPYC), summing to 27 s.", "r²SCAN+rVV10 single point with band energies, 3 runs (5 atoms, 128 k-points, bands at 18 k-points): 5 to 7 s each on 4 vCPUs (AMD EPYC), summing to 19 s.", "Together these used 3.1 vCPU-minutes."]}}